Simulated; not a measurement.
{"material": "amorphous SiO₂/largely crystalline HfO₂ with an oxide layer of 50% Be and 50% Ce", "family": "dipole layers between amorphous silica and largely crystalline hafnia", "design": {"dopant": "Be", "codopant": "Ce", "share": 50}, "added_cations_1e14_per_cm2": {"Be": 3.63, "Ce": 3.63}, "method": "Learned potentials made this structure. NEP89 quenched the two films, and PET-MAD relaxed them, and then, with every mass set to 25 u, melted the middle of the stack at 5000 K, held it at 3200 K for 4.5 ps, cooled it to 1400 K in 9 ps and then to 100 K, and relaxed it. r²SCAN at 500 eV (PAW, Γ point, dipole correction) then relaxed it for up to 12 steps, towards 0.12 eV/Å. Atoms tagged 0 stayed where the potentials put them, and those tagged 2 moved as one body. The undoped stacks' and crystalline oxides' values were calculated beforehand in the DFT code, with the same PAW files. A threshold shift is the vacuum step of a blank, which is the same stack with a layer of HfO₂, less this stack's.", "check_against_measurements": "This method missed its check: for six elements, differences between mean shifts were 0.32 V off, where 0.25 was allowed and predicting no change gives 0.44. That supports a large change's direction, and not its size. The other quantities are unchecked. No measured shift was compared for Be. No measured shift was compared for Ce.", "limits": "There is no silicon channel, gate metal or fixed charge, and the layer was put at the interface by hand. The potentials have no explicit long-range electrostatics. PET-MAD's energies favour large dipoles more than r²SCAN's do, so it probably exaggerates differences between layers. The slab's free faces can set its gap. The melt's height is fixed by an assumed volume for each oxide, which the added thickness mostly repeats.", "note": "This is one small glass. Its step scatters from glass to glass by 0.6 to 1.2 V, depending on the layer, so only the mean of many is a prediction. A state's shares are as the DFT code divides it among the atoms, and another division would give other shares.", "zero_of_the_shifts": "The blank only adds HfO₂ to HfO₂, which should shift nothing, yet its vacuum step lies 0.26 ± 0.05 V from that of the stack with no layer, for an unknown cause. So the zero of these shifts is unsure by about that much, and those from the blank were mostly more negative than the measured ones.", "threshold_shift_of_all_cells_V": {"mean": -0.338, "standard_error": 0.061, "cells": 125, "mean_from_the_stack_with_no_layer": -0.088}, "r2SCAN": {"vacuum_step_hafnia_less_silica_eV": -1.661, "slab_gap_eV": 1.243, "highest_filled_state_shares": {"O": 0.82, "Si": 0.02, "Hf": 0.0, "Be": 0.0, "Ce": 0.16}, "lowest_empty_state_shares": {"O": 0.03, "Si": 0.0, "Hf": 0.0, "Be": 0.0, "Ce": 0.97}, "threshold_shift_V": -0.035, "largest_force_left_eV_per_angstrom": 0.114, "dopants": {"Be": {"effective_coordination_number": 2.98, "oxygen_bond_angstrom": 1.556, "share_of_its_oxygens_on_Si": 0.17, "share_of_its_oxygens_on_Hf": 0.75}, "Ce": {"effective_coordination_number": 3.51, "oxygen_bond_angstrom": 2.111, "share_of_its_oxygens_on_Si": 0.53, "share_of_its_oxygens_on_Hf": 0.33}}, "Si_O_Si_bridges": 43, "oxygens_on_one_Si": 11, "O_O_bonds": 0}, "structure_from_the_learned_potentials": {"cell_angstrom": [10.5, 10.5, 29.0], "elements": "O O O O O Si Si O O O O O O O Si O O Si O O O Si Si Si Si O O Si O O O Si O Si O O O O O O O Si O O O Si O Si O O Si Si O O Si O Si O O Si Si O O O Si O Si O O Si O Si O O O O Hf Hf O Hf Hf O O O O O O O O Hf O O Hf Hf O Hf O Hf Hf O O O Hf O Hf Hf O Hf O Hf O O O O Hf O Hf Hf O Hf O Hf O Hf O O O O O O O O O O O O O O O Hf Hf Hf O O O Be O Ce Ce O O Ce Be O O Be O O O Ce O O Be O", "tags": "00010000110000011110000101110100111110010010011010111110110100111001111021121221221111122221212221111121122211212212122211121112221211222121211211111111111111111111", "positions_angstrom": [[8.595, 2.858, 5.423], [7.49, 2.323, 7.734], [4.572, 2.184, 8.018], [4.246, 7.869, 10.322], [8.938, 7.068, 8.675], [7.246, 3.088, 6.324], [4.482, 1.883, 6.429], [7.182, 4.684, 6.607], [6.622, 3.678, 11.58], [3.99, 10.464, 10.002], [0.291, 10.341, 8.088], [3.583, 8.041, 5.972], [9.866, 8.601, 6.382], [5.073, 6.066, 6.536], [10.054, 2.414, 6.026], [9.2, 4.008, 12.312], [2.389, 6.727, 11.884], [4.262, 1.608, 9.554], [2.87, 2.282, 10.045], [5.875, 2.416, 5.745], [7.478, 7.368, 6.573], [3.532, 6.531, 6.576], [8.811, 2.454, 8.656], [5.604, 6.372, 13.859], [6.568, 6.095, 7.11], [8.641, 3.649, 9.715], [3.942, 1.956, 12.319], [4.362, 3.815, 14.755], [2.935, 6.519, 8.096], [3.563, 5.235, 10.15], [10.207, 0.818, 5.688], [3.209, 9.513, 6.559], [4.853, 5.37, 14.9], [0.073, 0.003, 11.99], [0.031, 9.487, 13.288], [1.519, 0.724, 11.772], [8.897, 1.118, 9.505], [2.65, 5.409, 5.762], [6.499, 6.269, 8.731], [5.565, 1.783, 10.5], [4.184, 0.282, 6.184], [2.167, 3.931, 6.303], [1.054, 5.906, 9.756], [8.343, 9.506, 8.2], [10.048, 2.59, 7.636], [7.669, 6.848, 9.732], [5.375, 3.269, 13.654], [9.527, 10.202, 9.098], [7.989, 5.807, 10.914], [0.786, 3.398, 5.599], [3.852, 6.478, 11.2], [2.464, 2.078, 11.646], [10.041, 9.775, 10.59], [5.515, 7.833, 14.558], [1.193, 7.137, 10.838], [2.064, 4.099, 7.937], [3.228, 9.019, 9.708], [1.578, 3.305, 12.193], [1.741, 9.798, 5.964], [8.087, 4.195, 11.157], [8.673, 8.107, 7.406], [3.147, 9.31, 8.161], [1.77, 8.531, 10.179], [7.22, 6.059, 13.835], [8.118, 0.636, 13.182], [3.262, 2.797, 5.898], [2.335, 5.307, 9.008], [7.234, 8.181, 10.505], [6.695, 1.299, 12.711], [5.601, 2.487, 12.174], [9.428, 1.138, 12.358], [0.245, 10.005, 6.498], [3.922, 2.762, 23.51], [4.916, 2.781, 19.928], [5.51, 7.742, 17.81], [1.481, 2.762, 23.57], [9.043, 0.891, 19.364], [2.63, 4.511, 23.145], [9.13, 8.011, 21.556], [6.655, 8.28, 16.064], [0.042, 6.26, 22.046], [9.171, 9.766, 23.506], [5.095, 6.232, 19.893], [2.606, 6.279, 19.652], [1.431, 10.105, 16.644], [7.238, 2.341, 16.385], [7.816, 9.443, 19.014], [9.17, 2.766, 23.509], [6.729, 2.763, 23.563], [2.629, 1.011, 23.144], [6.41, 1.014, 21.745], [7.958, 6.393, 19.436], [7.876, 4.513, 23.137], [3.64, 4.48, 19.397], [1.481, 9.76, 23.569], [0.044, 2.763, 22.04], [9.133, 1.019, 21.552], [2.334, 3.162, 16.626], [3.646, 0.99, 19.446], [4.757, 0.95, 17.893], [0.514, 2.844, 15.844], [9.909, 2.736, 19.849], [2.629, 8.01, 23.146], [5.093, 4.47, 18.018], [1.19, 6.376, 18.18], [5.292, 6.264, 22.036], [6.406, 4.514, 21.746], [7.877, 8.012, 23.138], [10.46, 6.282, 19.902], [9.176, 3.166, 16.71], [3.882, 1.014, 21.558], [10.246, 4.716, 17.784], [6.73, 6.264, 23.562], [3.923, 9.766, 23.516], [9.197, 8.104, 19.42], [3.881, 8.017, 21.559], [3.952, 7.977, 19.268], [7.879, 1.014, 23.136], [1.158, 1.012, 21.754], [0.045, 9.761, 22.039], [2.714, 3.877, 14.713], [9.176, 4.633, 19.476], [2.629, 2.637, 18.706], [5.292, 2.763, 22.037], [8.609, 8.366, 15.324], [10.38, 6.217, 13.981], [9.5, 1.144, 17.436], [1.156, 4.514, 21.759], [1.483, 6.261, 23.577], [3.925, 6.264, 23.513], [10.251, 9.807, 19.936], [6.73, 9.764, 23.564], [7.687, 3.978, 18.292], [2.682, 9.754, 19.122], [9.127, 4.519, 21.554], [3.879, 4.517, 21.556], [9.171, 6.262, 23.518], [7.092, 1.291, 19.08], [1.158, 8.007, 21.757], [5.923, 2.553, 17.858], [5.291, 9.764, 22.04], [6.434, 5.941, 18.246], [5.194, 9.758, 19.882], [6.408, 8.014, 21.747], [4.398, 2.914, 16.155], [6.49, 10.297, 19.073], [10.326, 7.902, 17.77], [5.909, 9.728, 11.415], [9.029, 7.602, 13.092], [4.971, 6.279, 12.342], [6.761, 10.171, 16.41], [10.102, 9.834, 15.883], [7.802, 5.466, 15.174], [8.795, 4.302, 15.189], [7.784, 9.571, 12.86], [7.361, 0.917, 15.841], [2.59, 7.809, 17.668], [7.28, 6.244, 16.459], [8.482, 0.832, 14.753], [0.286, 4.187, 13.669], [4.629, 9.422, 12.628], [2.446, 4.892, 17.513], [2.087, 9.279, 17.748], [10.256, 7.29, 11.451]]}, "structure_after_r2SCAN": {"cell_angstrom": [10.5, 10.5, 29.0], "elements": "O O O O O Si Si O O O O O O O Si O O Si O O O Si Si Si Si O O Si O O O Si O Si O O O O O O O Si O O O Si O Si O O Si Si O O Si O Si O O Si Si O O O Si O Si O O Si O Si O O O O Hf Hf O Hf Hf O O O O O O O O Hf O O Hf Hf O Hf O Hf Hf O O O Hf O Hf Hf O Hf O Hf O O O O Hf O Hf Hf O Hf O Hf O Hf O O O O O O O O O O O O O O O Hf Hf Hf O O O Be O Ce Ce O O Ce Be O O Be O O O Ce O O Be O", "tags": "00010000110000011110000101110100111110010010011010111110110100111001111021121221221111122221212221111121122211212212122211121112221211222121211211111111111111111111", "positions_angstrom": [[8.595, 2.858, 5.423], [7.49, 2.323, 7.734], [4.572, 2.184, 8.018], [4.235, 7.871, 10.297], [8.938, 7.068, 8.675], [7.246, 3.088, 6.324], [4.482, 1.883, 6.429], [7.182, 4.684, 6.607], [6.594, 3.706, 11.492], [3.968, 10.478, 9.987], [0.291, 10.341, 8.088], [3.583, 8.041, 5.972], [9.866, 8.601, 6.382], [5.073, 6.066, 6.536], [10.054, 2.414, 6.026], [9.16, 3.983, 12.291], [2.381, 6.731, 11.864], [4.219, 1.608, 9.533], [2.812, 2.265, 9.996], [5.875, 2.416, 5.745], [7.478, 7.368, 6.573], [3.532, 6.531, 6.576], [8.811, 2.454, 8.656], [5.581, 6.375, 13.801], [6.568, 6.095, 7.11], [8.657, 3.662, 9.696], [3.891, 2.024, 12.282], [4.31, 3.866, 14.658], [2.935, 6.519, 8.096], [3.556, 5.22, 10.146], [10.207, 0.818, 5.688], [3.209, 9.513, 6.559], [4.795, 5.42, 14.861], [0.04, 0.036, 11.965], [-0.032, 9.544, 13.275], [1.49, 0.75, 11.776], [8.891, 1.116, 9.502], [2.65, 5.409, 5.762], [6.499, 6.269, 8.731], [5.512, 1.806, 10.483], [4.184, 0.282, 6.184], [2.167, 3.931, 6.303], [1.05, 5.92, 9.74], [8.343, 9.506, 8.2], [10.048, 2.59, 7.636], [7.671, 6.854, 9.729], [5.342, 3.368, 13.556], [9.527, 10.202, 9.098], [8.015, 5.81, 10.905], [0.786, 3.398, 5.599], [3.84, 6.484, 11.168], [2.416, 2.109, 11.601], [10.027, 9.765, 10.588], [5.531, 7.865, 14.435], [1.193, 7.154, 10.814], [2.064, 4.099, 7.937], [3.221, 9.031, 9.705], [1.519, 3.35, 12.092], [1.741, 9.798, 5.964], [8.073, 4.195, 11.124], [8.673, 8.107, 7.406], [3.147, 9.31, 8.161], [1.763, 8.554, 10.176], [7.188, 6.042, 13.748], [8.084, 0.698, 13.111], [3.262, 2.797, 5.898], [2.335, 5.307, 9.008], [7.274, 8.154, 10.577], [6.654, 1.355, 12.676], [5.562, 2.533, 12.109], [9.385, 1.175, 12.266], [0.245, 10.005, 6.498], [3.814, 2.743, 23.352], [4.831, 2.764, 19.77], [5.418, 7.737, 17.673], [1.372, 2.742, 23.412], [8.967, 0.88, 19.197], [2.522, 4.492, 22.986], [9.022, 7.991, 21.398], [6.589, 8.346, 15.986], [-0.067, 6.241, 21.888], [9.063, 9.746, 23.348], [5.004, 6.208, 19.738], [2.518, 6.259, 19.5], [1.4, 10.122, 16.482], [7.182, 2.377, 16.253], [7.716, 9.367, 18.736], [9.062, 2.746, 23.35], [6.621, 2.744, 23.405], [2.521, 0.991, 22.985], [6.302, 0.994, 21.587], [7.87, 6.377, 19.302], [7.768, 4.493, 22.979], [3.561, 4.47, 19.232], [1.372, 9.74, 23.411], [-0.065, 2.743, 21.882], [9.024, 1.0, 21.394], [2.282, 3.113, 16.485], [3.572, 0.971, 19.283], [4.661, 0.954, 17.722], [0.469, 2.849, 15.687], [9.817, 2.713, 19.692], [2.521, 7.99, 22.988], [5.017, 4.463, 17.866], [1.12, 6.355, 18.028], [5.183, 6.244, 21.878], [6.297, 4.494, 21.588], [7.768, 7.992, 22.98], [10.376, 6.275, 19.743], [9.133, 3.157, 16.565], [3.774, 0.994, 21.4], [10.174, 4.697, 17.646], [6.621, 6.244, 23.403], [3.814, 9.746, 23.357], [9.112, 8.079, 19.246], [3.773, 7.998, 21.401], [3.868, 7.958, 19.102], [7.771, 0.994, 22.977], [1.05, 0.992, 21.596], [-0.063, 9.741, 21.881], [2.662, 3.917, 14.596], [9.086, 4.626, 19.321], [2.544, 2.61, 18.552], [5.184, 2.743, 21.879], [8.539, 8.425, 15.224], [10.211, 6.298, 13.914], [9.432, 1.119, 17.281], [1.048, 4.494, 21.6], [1.374, 6.241, 23.418], [3.817, 6.244, 23.354], [10.136, 9.786, 19.777], [6.622, 9.744, 23.406], [7.595, 3.978, 18.164], [2.602, 9.737, 18.963], [9.019, 4.499, 21.395], [3.77, 4.497, 21.398], [9.063, 6.243, 23.359], [7.011, 1.236, 18.917], [1.05, 7.988, 21.599], [5.848, 2.542, 17.707], [5.183, 9.744, 21.882], [6.359, 5.929, 18.096], [5.12, 9.745, 19.717], [6.299, 7.994, 21.589], [4.342, 2.914, 16.017], [6.418, 10.251, 18.902], [10.266, 7.892, 17.61], [5.858, 9.773, 11.403], [8.866, 7.62, 12.912], [4.964, 6.268, 12.29], [6.628, 10.243, 16.199], [10.08, 9.819, 15.696], [7.822, 5.533, 15.088], [8.775, 4.341, 15.099], [7.739, 9.636, 12.812], [7.328, 0.962, 15.712], [2.517, 7.792, 17.51], [7.269, 6.305, 16.356], [8.487, 0.91, 14.668], [0.272, 4.28, 13.591], [4.526, 9.466, 12.561], [2.361, 4.854, 17.366], [2.026, 9.267, 17.584], [10.261, 7.309, 11.425]]}, "run_times": ["melt and quench of 2 cells with the learned potential PET-MAD, 64 runs (164 atoms): 2,115 to 5,025 s each on 4 vCPUs (AMD EPYC, Intel Xeon).", "r²SCAN relaxation, 128 runs (164 atoms): 393 to 2,494 s each on 16 vCPUs (AMD EPYC, Intel Xeon).", "HSE06 single point, 4 runs (164 atoms): 397 to 763 s each on 16 vCPUs (AMD EPYC)."]}